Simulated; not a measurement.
{"formula": "SiO2", "space_group": "C222", "property": "lattice thermal conductivity", "of": {"temperature_K": 300}, "method": {"name": "the phonons' Boltzmann equation with three-phonon, four-phonon and isotope scattering, and wave-like tunnelling between branches, on forces from r²SCAN", "program": "The DFT code, phono3py 4.13 and FourPhonon 1.3, with our own scripts for the force constants", "known_error": "In our tests near 300 K, some in PBEsol, crystals that were too anharmonic for this method or had imaginary modes came out at 0.3 to 4 times the measured value."}, "notes": ["An element's sites are numbered in the order in which the structure lists them.", "Wavevectors q are in the reciprocal axes of the conventional cell. After ≡ comes the shortest equivalent one.", "The remaining notes are on the crystal's structure and ground state.", "The gap in r²SCAN is typically 20 to 30% too narrow, by our tests."], "caution": "Some of these results are doubtful; see the notes after them.", "values": {"conductivity_W_per_m_K": null}, "structure": {"cell": {"a": 16.459, "b": 20.191, "c": 5.041}, "sites": [["Si", "8l", 0.0927, 0.1204, 0.5584], ["Si", "8l", 0.0922, 0.2782, 0.5646], ["Si", "8l", 0.1857, 0.0756, 0.0547], ["Si", "8l", 0.1883, 0.3113, 0.066], ["O", "4e", 0.2106, 0, 0], ["O", "4h", 0, 0.0998, 0.5], ["O", "4h", 0, 0.2988, 0.5], ["O", "4k", 0.25, 0.25, 0.0344], ["O", "8l", 0.1037, 0.1994, 0.5276], ["O", "8l", 0.1135, 0.3008, 0.8631], ["O", "8l", 0.1136, 0.0984, 0.8575], ["O", "8l", 0.1535, 0.0836, 0.3556], ["O", "8l", 0.1536, 0.3152, 0.3643], ["O", "8l", 0.2348, 0.3796, 0.0033]], "relaxed_in": "r²SCAN", "starting_structure": "a calculated one from the Materials Project"}, "ground_state": {"method": "r²SCAN", "program": "dft", "energy_above_hull_meV_per_atom": 13, "magnetic_order": "none"}, "notes_on_the_results": {"notes": ["The conductivity isn't settled, since the calculation gives its phonons a mean width of 11.2% of their frequencies, which is too wide for the method, whose limit is 8%. That width may be the method's error, since the crystal has stiff bonds, with phonons up to 1276 cm⁻¹, and where such bonds swing, as in a molecular ion, this method can overstate four-phonon scattering. Without four-phonon scattering, whose calculated rates are unsure once they are so high, the mean width would be 4.4%. The fitted force constants give no imaginary phonon.", "The solution itself came to 1.40 W/(m K), as a mean over directions. That and the figures below may be far off, and count as no values. In our tests, crystals that were too anharmonic mostly came out at 0.4 to 0.9 times their measured conductivities, but CuI at 4 times. The force constants were fitted to the forces in 70 randomly displaced supercells, with Born charges found by perturbation theory with r²SCAN.", "By direction, the solution came to 1.28 W/(m K) along a, 1.11 along b and 1.80 along c.", "The heat capacity is 1.41 MJ/(m³ K). In displacements as large as classical thermal motion's, the cubic forces are 13% of the harmonic ones. The strongest bonds set that figure, which says little of a loosely held atom. Over all the modes, most of which carry little heat, the phonons' widths are on average 11.2% of their frequencies, and would be 4.4% without four-phonon scattering. Four-phonon collisions make 27% of the scattering of those that carry the heat.", "Half of the heat is carried by phonons below 243 cm⁻¹, and nine tenths below 607, in a spectrum that reaches 1276 and whose widest gap runs from 836 to 1082. Half is carried by free paths of over 1.1 nm, in modes that hold 9.8% of the heat capacity. Half is carried by phonons that are faster than 2.2 km/s, and half by those that live longer than 0.49 ps. These medians follow whichever modes still carry the heat, so more scattering can raise them.", "By frequency, in steps of 100 cm⁻¹ from zero, the shares of the heat are 13, 29, 25, 9, 8, 7 and 6%, with 4% above 700. By branch, counted from the lowest at each wavevector, the first 6 carry 2, 3, 2, 1, 1 and 1%, and the other 138 together 92%.", "These are the 8 modes with the largest shares of the heat on this mesh of 90 wavevectors, each with its number of equivalent wavevectors, its frequency, speed and lifetime, and their joint share: branch 2 at q = (0, 1/3, 0), ×2, 16 cm⁻¹, 2.6 km/s, 9.3 ps, 1.6%; branch 37 at q = (1/3, 2/3, 2/5), ×8, 284 cm⁻¹, 4.8 km/s, 0.43 ps, 1.0%; branch 20 at q = (0, 2/3, 1/5), ×4, 156 cm⁻¹, 4.3 km/s, 0.83 ps, 0.9%; branch 38 at q = (2/3, 0, 2/5), ×4, 286 cm⁻¹, 5.3 km/s, 0.53 ps, 0.8%; branch 1 at q = (1/3, 0, 0), ×2, 21 cm⁻¹, 2.7 km/s, 2.9 ps, 0.8%; branch 16 at q = (1/3, 2/3, 1/5), ×8, 125 cm⁻¹, 3.8 km/s, 0.38 ps, 0.8%; branch 14 at q = (2/3, 0, 1/5), ×4, 112 cm⁻¹, 4.0 km/s, 0.71 ps, 0.7%; branch 25 at q = (1/3, 1/3, 1/5), ×8, 189 cm⁻¹, 3.5 km/s, 0.46 ps, 0.7%. The modes nearest Γ also stand for the longer waves that the mesh misses, so their shares, and those of the lowest frequencies, depend on the mesh. The four-phonon rates are sampled at random, so the lifetime and share of a mode that is scattered mostly that way can be far off.", "It would be 18% higher without four-phonon scattering, the same with one isotope of each element, and the same by relaxation times, which treat every collision as resisting the flow. Tunnelling between modes gives 71% of it, or 0.99 W/(m K), which is left out of the shares of the heat above. In grains of 100 nm, whose walls scatter every phonon, it is 1.39 W/(m K), or 99% as much. That includes 0.99 W/(m K) of tunnelling, which was calculated again with the walls' scattering added to the modes' widths. Of the heat in those grains, tunnelling aside, half is carried below 246 cm⁻¹ and nine tenths below 607, and the lowest three branches carry 6%. With tunnelling, the conductivity within such a grain is 1.28 W/(m K) along a, 1.11 along b and 1.79 along c. Tunnelling isn't calculated again for the mean values without four-phonon scattering and with one isotope of each element, but is held at 0.99 W/(m K).", "By the fitted force constants, the lowest optical mode at Γ is 28 cm⁻¹, with 77% of its kinetic energy on O (21% on O7 and 16% on O10) and 23% on Si; and the lowest mode of the waves that double the cell, at the zone-boundary point q = (1, 0, 0) ≡ (0, 1, 0), is 7 cm⁻¹, with 63% of its kinetic energy on O (21% on O10 and 15% on O7) and 37% on Si (11% on Si1). Under 40 cm⁻¹ the fit can be off by tens of cm⁻¹, and can hide a weak instability. A mode can be low because its atoms are heavy, so these shares needn't show which atom is held most loosely.", "At 300 K its phonons are strongly damped. Heat then also shifts their frequencies, which is left out, and can change the value by a third or more. The widths and the four-phonon share may be too high, and the conductivity too low, since the crystal has stiff bonds, with phonons up to 1276 cm⁻¹, and where such bonds swing, as in a molecular ion, this method can overstate four-phonon scattering.", "In its harmonic spectrum, by frozen waves, a mode at Γ or on the zone's boundary is too soft, beside the calculation's noise, to be sure of its frequency or that it's real.", "The remaining notes are on the crystal's structure and ground state.", "The crystal lies 13 meV per atom above another structure of this formula, a measured one (COD 9005017) in space group P3_221."]}, "run_times": {"this_property": ["Drawing of randomly displaced supercells: 6 s on 4 vCPUs (Intel Xeon).", "r²SCAN single point, 74 runs: from 6 s (144 atoms, 1 k-point) to 61 s (192 atoms, 4 k-points) on 16 vCPUs, summing to 25 min.", "r²SCAN DFPT permittivity and Born charges with their ground state (48 atoms, 12 k-points, further k-points of its own for the field's response): 30 s on 16 vCPUs (AMD EPYC).", "phono3py and FourPhonon, phonon Boltzmann transport with three-phonon scattering and randomly sampled four-phonon processes, after a fit of force constants to given forces (48 atoms, 90 three-phonon q-points): 21 min on 16 vCPUs (Intel Xeon).", "Together these used 13 vCPU-hours."]}}